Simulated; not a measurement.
{"formula": "Ba6SbSe2I3", "space_group": "C2/m", "property": "band gap", "method": {"name": "HSE06, without phonons or spin–orbit coupling, but for the values that name the coupling", "program": "dft", "known_error": "In our tests HSE06 closed several narrow gaps, of up to 0.3 eV, and an optical one of 0.75 eV. A zero can also be false where the real crystal has a lower symmetry."}, "notes": ["The calculation keeps the crystal's symmetry, so it could miss a gap that needs orbitals or charges to order, or atoms to pair."], "structure": {"cell": {"a": 8.338, "b": 14.45, "c": 8.53, "beta": 109.02}, "sites": [["Ba", "4i", 0.2685, 0, 0.7812], ["Ba", "8j", 0.2442, 0.1705, 0.2208], ["Sb", "2a", 0, 0, 0], ["Se", "4g", 0, 0.3329, 0], ["I", "2d", 0, 0.5, 0.5], ["I", "4h", 0, 0.1632, 0.5]], "relaxed_in": "r²SCAN+rVV10", "starting_structure": "a calculated one from the Alexandria database"}, "values": {"band_gap_eV": 0.0, "band_gap_with_spin_orbit_eV": 0.0}, "ground_state": {"method": "r²SCAN+rVV10", "program": "dft", "energy_above_hull_meV_per_atom": 0, "band_gap_eV": 0.0, "band_gap_with_spin_orbit_eV": 0.0, "magnetic_order": "none"}, "notes_on_the_results": {"notes": ["When HSE06 is made self-consistent with spin–orbit coupling, there is still no gap."]}, "run_times": {"this_property": ["HSE06 single point with band energies (12 atoms, 36 k-points, bands at 8 k-points): 54 s on 32 vCPUs (Intel Xeon).", "r²SCAN+SOC single point with band energies (12 atoms, 4×4×4 k-mesh, with a search for the band edges over many further k-points): 83 s on 16 vCPUs (Intel Xeon).", "HSE06+SOC single point with band energies (12 atoms, 36 k-points, bands at 5 k-points): 6.8 min on 32 vCPUs (Intel Xeon).", "r²SCAN single point (12 atoms, 3×3×3 k-mesh): 13 s on 4 vCPUs (Intel Xeon).", "r²SCAN single point (12 atoms, 192 k-points): 27 s on 16 vCPUs (Intel Xeon).", "r²SCAN single point with band energies (12 atoms, 96 k-points, bands at 150 k-points): 19 s on 16 vCPUs (AMD EPYC).", "Together these used 4.7 vCPU-hours."]}}